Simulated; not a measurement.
{"material": "amorphous Al₀.₅Ga₀.₅O₁.₂₉N₀.₁₄ on Si", "family": "amorphous insulators on silicon, germanium and other cubic channels", "design": {"channel": "Si", "host": "Ga", "guest": "Al", "share": 0.5, "nitrogen": 0.1}, "what": "one periodic stack of amorphous Al₀.₅Ga₀.₅O₁.₂₉N₀.₁₄ and Si(001), with two interfaces", "formula": "Al29Ga29N10O88Si88", "method": "A stack is periodic, with two abrupt interfaces on Si(001), and has no native oxide, interlayer, hydrogen or fixed charge. The insulator has just enough extra anions to take the electrons of the faces' cut bonds. The insulator was melted and quenched between the faces by the learned potential PET-MAD, with every mass set to 25 u, under restraints that keep the channel whole, its back bonds free of anions, the anions apart and the film unpolarised. Then r²SCAN relaxed it for up to about eight steps at one k-point, with the channel's inner planes held, and lined up the two sides by the potentials at their atoms. The insulator's edges are medians over 6 cells of the glass alone, which PET-MAD quenched and r²SCAN relaxed. They are from PBE0 with 1/ε∞ of exact exchange, in one snapshot of PET-MAD's zero-point and 300 K vibrations. The channel's edges are HSE06's at r²SCAN's lattice, with the valence edge raised as spin–orbit coupling raises r²SCAN's. The code is our DFT code, but for the channel's lattice and spin–orbit shift and the glass's ε∞, which are VASP's.", "check_against_measurements": {"summary": "This method failed its check, against internal photoemission from one group on 12 channels and photoemission from seven groups on silicon. Between channels, a change in the insulator's conduction edge over the channel's valence edge was 0.68 eV off (root mean square), where 0.5 was allowed and predicting no change gives 0.70. A change of insulator was 0.69 eV off for electrons, against 0.64, and 0.87 for holes, against 0.92. Without silica, both were about twice as far off as predicting no change. Against internal photoemission, the conduction edges of insulators other than silica lay 0.5 eV too low on silicon, on average, and 0.5 eV too high on germanium. Barriers for holes were 0.7 eV too high on average, and Al₂O₃'s and HfO₂'s on silicon 0.9 to 2.3 eV too high. Nine of the alloy channels weren't compared, SiGe among them. The channel's gap, which the barrier for electrons subtracts, is unchecked, as are the density, the permittivity and the bonds.", "properties": {}}, "caveats": ["The potential feels no long-range field, and it sets where the ions near the interface end up, and so the interface's dipole. Melting eight pairs again in r²SCAN moved their mean barriers by up to 0.7 eV, and the standard errors leave that out.", "A stack has a gap if r²SCAN gives it over 0.3 eV at its one k-point. The others are averaged in, and the mean is unsound if they are the majority.", "By our own rule, a cell is partly crystallised if its cations' strongest Bragg peak is over half a perfect crystal's. Glassy ones have 0.15 to 0.4 of it, and some lie between.", "The hybrid's gaps of these glasses can miss those of real films by about 2 eV either way. Silica's is 9.9 eV against a measured 8.9 (Afanas'ev and Stesmans, 2000)."], "against_photoemission": "This very pair wasn't compared. In the check's Al₂O₃ on Si, the insulator's conduction edge over the channel's valence edge is 1.37 eV below the median of 4 series of measurements (whose values span 0.6 eV), and the barrier for holes is 1.87 eV above the median of 6 series of measurements (whose values span 1.0 eV). In the check's Al₂Hf₂O₇ on Si, the insulator's conduction edge over the channel's valence edge is 0.76 eV below one group's measured value, and the barrier for holes is 1.77 eV above one group's measured value. In the check's AlLaO₃ on Si, the insulator's conduction edge over the channel's valence edge is within 0.1 eV of one group's measured value, and the barrier for holes is 0.36 eV above what follows from that group's gap of the insulator. Nitrogen moves the valence edge, and this design may miss by another amount.", "this_stack": {"electron_barrier_ev": null, "hole_barrier_ev": null, "r2scan_gap_at_one_k_point_ev": 0.291}, "mean_of_all_stacks": {"electron_barrier_ev": null, "hole_barrier_ev": null, "percent_with_a_gap": 30.0}, "partly_crystallised": false, "strongest_bragg_peak_of_the_cations": 0.316, "mean_atom_of_the_channel_faces": {"bonds_to_insulator_anions": 2.0, "bonds_to_insulator_cations": 0.0, "bonds_along_the_face": 0.0, "share_with_under_four_bonds": 0.0}, "largest_force_left_ev_angstrom": 0.072, "quench_ps": 14.7, "structure_from_learned_potential": {"lattice_angstrom": [[10.88, 0.0, 0.0], [0.0, 10.88, 0.0], [0.0, 0.0, 31.626]], "sites_fractional": [["Si", 0.0135, 0.0423, 0.441], ["Si", 0.2239, 0.2466, 0.4223], ["Si", 0.018, 0.5244, 0.4302], ["Si", 0.2394, 0.7172, 0.4374], ["Si", 0.5111, 0.0194, 0.427], ["Si", 0.7234, 0.2185, 0.4308], ["Si", 0.5231, 0.5167, 0.4309], ["Si", 0.7274, 0.7335, 0.4215], ["Si", 0.1152, 0.3854, 0.383], ["Si", 0.3719, 0.1304, 0.3854], ["Si", 0.1256, 0.8777, 0.3987], ["Si", 0.3733, 0.6193, 0.3888], ["Si", 0.627, 0.3717, 0.3889], ["Si", 0.8722, 0.1203, 0.3895], ["Si", 0.6169, 0.8785, 0.3838], ["Si", 0.8782, 0.6265, 0.3849], ["Si", 0.9938, 0.2485, 0.3443], ["Si", 0.2459, 0.9954, 0.3469], ["Si", 0.0059, 0.7584, 0.3467], ["Si", 0.2513, 0.5011, 0.3431], ["Si", 0.5007, 0.2527, 0.3439], ["Si", 0.751, 0.9987, 0.3438], ["Si", 0.4936, 0.747, 0.3439], ["Si", 0.7518, 0.4967, 0.3444], ["Si", 0.125, 0.125, 0.301], ["Si", 0.375, 0.375, 0.301], ["Si", 0.125, 0.625, 0.301], ["Si", 0.375, 0.875, 0.301], ["Si", 0.625, 0.125, 0.301], ["Si", 0.875, 0.375, 0.301], ["Si", 0.625, 0.625, 0.301], ["Si", 0.875, 0.875, 0.301], ["Si", 0.0, 0.0, 0.258], ["Si", 0.25, 0.25, 0.258], ["Si", 0.0, 0.5, 0.258], ["Si", 0.25, 0.75, 0.258], ["Si", 0.5, 0.0, 0.258], ["Si", 0.75, 0.25, 0.258], ["Si", 0.5, 0.5, 0.258], ["Si", 0.75, 0.75, 0.258], ["Si", 0.125, 0.375, 0.215], ["Si", 0.375, 0.125, 0.215], ["Si", 0.125, 0.875, 0.215], ["Si", 0.375, 0.625, 0.215], ["Si", 0.625, 0.375, 0.215], ["Si", 0.875, 0.125, 0.215], ["Si", 0.625, 0.875, 0.215], ["Si", 0.875, 0.625, 0.215], ["Si", 0.0, 0.25, 0.172], ["Si", 0.25, 0.0, 0.172], ["Si", 0.0, 0.75, 0.172], ["Si", 0.25, 0.5, 0.172], ["Si", 0.5, 0.25, 0.172], ["Si", 0.75, 0.0, 0.172], ["Si", 0.5, 0.75, 0.172], ["Si", 0.75, 0.5, 0.172], ["Si", 0.125, 0.125, 0.129], ["Si", 0.375, 0.375, 0.129], ["Si", 0.125, 0.625, 0.129], ["Si", 0.375, 0.875, 0.129], ["Si", 0.625, 0.125, 0.129], ["Si", 0.875, 0.375, 0.129], ["Si", 0.625, 0.625, 0.129], ["Si", 0.875, 0.875, 0.129], ["Si", 0.9983, 0.9995, 0.0838], ["Si", 0.2514, 0.2533, 0.0858], ["Si", 0.0003, 0.4986, 0.0847], ["Si", 0.2511, 0.7516, 0.0849], ["Si", 0.4987, 0.9977, 0.0869], ["Si", 0.7533, 0.2509, 0.0841], ["Si", 0.4994, 0.498, 0.0847], ["Si", 0.748, 0.7548, 0.0849], ["Si", 0.1316, 0.3776, 0.0407], ["Si", 0.3781, 0.1247, 0.0452], ["Si", 0.1277, 0.876, 0.0403], ["Si", 0.3786, 0.6287, 0.0416], ["Si", 0.6252, 0.3734, 0.0407], ["Si", 0.8776, 0.1274, 0.0386], ["Si", 0.615, 0.8755, 0.0413], ["Si", 0.8768, 0.6303, 0.0429], ["Si", 0.0373, 0.2295, 0.9968], ["Si", 0.2443, 0.0201, 0.9999], ["Si", 0.023, 0.7276, 0.998], ["Si", 0.2382, 0.5253, 0.998], ["Si", 0.5186, 0.2195, 0.9992], ["Si", 0.7229, 0.0159, 0.9994], ["Si", 0.5146, 0.7308, 0.9932], ["Si", 0.7309, 0.5282, 0.0015], ["O", 0.4475, 0.6612, 0.7855], ["O", 0.3122, 0.7371, 0.4818], ["O", 0.1237, 0.6221, 0.4465], ["O", 0.347, 0.1949, 0.7273], ["Al", 0.3666, 0.2974, 0.7748], ["Ga", 0.968, 0.4859, 0.8575], ["O", 0.9237, 0.1935, 0.6729], ["O", 0.5689, 0.2286, 0.6759], ["O", 0.3008, 0.4863, 0.9528], ["O", 0.579, 0.9321, 0.8034], ["O", 0.9716, 0.053, 0.9119], ["N", 0.0834, 0.5689, 0.8876], ["Al", 0.5065, 0.622, 0.9073], ["O", 0.141, 0.123, 0.9871], ["O", 0.7781, 0.9244, 0.9643], ["O", 0.8954, 0.298, 0.5476], ["O", 0.157, 0.0525, 0.5968], ["N", 0.1288, 0.3885, 0.7152], ["Ga", 0.8398, 0.3982, 0.5035], ["O", 0.6821, 0.1029, 0.547], ["O", 0.0684, 0.26, 0.6176], ["Al", 0.8501, 0.9136, 0.8338], ["O", 0.1317, 0.6137, 0.557], ["O", 0.1695, 0.8537, 0.8118], ["Al", 0.9346, 0.2122, 0.9093], ["O", 0.997, 0.4642, 0.8017], ["Al", 0.4143, 0.73, 0.5241], ["O", 0.627, 0.6268, 0.4352], ["N", 0.9596, 0.8385, 0.8707], ["O", 0.414, 0.899, 0.8691], ["Al", 0.0714, 0.03, 0.5428], ["Ga", 0.1585, 0.4423, 0.7815], ["O", 0.8687, 0.7048, 0.5444], ["O", 0.2059, 0.2575, 0.7938], ["Ga", 0.4986, 0.9309, 0.598], ["O", 0.9413, 0.5098, 0.6113], ["Ga", 0.7494, 0.2122, 0.6741], ["Ga", 0.3712, 0.0095, 0.5139], ["N", 0.7767, 0.2643, 0.9026], ["O", 0.6821, 0.5951, 0.6057], ["N", 0.6188, 0.1146, 0.9749], ["O", 0.0001, 0.7373, 0.6075], ["Ga", 0.2281, 0.8985, 0.5879], ["O", 0.9313, 0.2663, 0.7617], ["Al", 0.5495, 0.513, 0.5277], ["O", 0.3231, 0.2644, 0.6451], ["Ga", 0.3646, 0.5943, 0.7405], ["Al", 0.0722, 0.5524, 0.7135], ["O", 0.6185, 0.116, 0.4424], ["O", 0.3546, 0.0061, 0.7732], ["Ga", 0.9197, 0.3422, 0.6053], ["Al", 0.3442, 0.8584, 0.9215], ["Al", 0.0829, 0.5933, 0.6182], ["O", 0.1103, 0.8695, 0.5427], ["Al", 0.0587, 0.7287, 0.9018], ["O", 0.8003, 0.5129, 0.8693], ["N", 0.4611, 0.7493, 0.9422], ["Ga", 0.2871, 0.3399, 0.6983], ["O", 0.5527, 0.4848, 0.6568], ["O", 0.4094, 0.6881, 0.6926], ["Ga", 0.5584, 0.2033, 0.561], ["Al", 0.2132, 0.3243, 0.6103], ["O", 0.7655, 0.5817, 0.7828], ["O", 0.2122, 0.4862, 0.6173], ["O", 0.7834, 0.2532, 0.4776], ["Al", 0.0855, 0.8159, 0.6776], ["Al", 0.0654, 0.1037, 0.6455], ["O", 0.0039, 0.2866, 0.9513], ["Ga", 0.1454, 0.7717, 0.7634], ["Ga", 0.3013, 0.9452, 0.8256], ["O", 0.2708, 0.3185, 0.4641], ["O", 0.3741, 0.0081, 0.6785], ["O", 0.3755, 0.579, 0.8759], ["Ga", 0.54, 0.6543, 0.6527], ["Ga", 0.8348, 0.1389, 0.5287], ["O", 0.5663, 0.4669, 0.9136], ["O", 0.996, 0.7828, 0.7308], ["O", 0.6005, 0.6835, 0.8622], ["O", 0.719, 0.5097, 0.5154], ["O", 0.7407, 0.0415, 0.653], ["Al", 0.355, 0.8391, 0.6758], ["O", 0.49, 0.4709, 0.4781], ["Ga", 0.7375, 0.6826, 0.5088], ["Ga", 0.0304, 0.2449, 0.7166], ["O", 0.9695, 0.0537, 0.4932], ["O", 0.7954, 0.4799, 0.9591], ["Ga", 0.8365, 0.4242, 0.7605], ["Al", 0.6472, 0.4375, 0.6134], ["O", 0.5351, 0.241, 0.878], ["Al", 0.438, 0.148, 0.658], ["Al", 0.2565, 0.5159, 0.5627], ["Al", 0.675, 0.8773, 0.7613], ["O", 0.323, 0.4367, 0.8064], ["O", 0.783, 0.7826, 0.4661], ["O", 0.1378, 0.1168, 0.6973], ["O", 0.9125, 0.5524, 0.7251], ["Al", 0.2699, 0.0443, 0.7226], ["O", 0.9235, 0.0435, 0.5719], ["O", 0.2125, 0.0854, 0.5161], ["O", 0.2851, 0.3358, 0.8861], ["O", 0.7585, 0.3239, 0.6255], ["O", 0.0064, 0.9485, 0.6542], ["O", 0.9772, 0.7686, 0.9501], ["O", 0.2347, 0.8176, 0.6373], ["Al", 0.5116, 0.0547, 0.7712], ["O", 0.0066, 0.2686, 0.859], ["O", 0.5677, 0.4579, 0.8262], ["N", 0.5238, 0.8306, 0.6447], ["O", 0.1209, 0.1448, 0.4362], ["O", 0.9584, 0.4639, 0.4718], ["O", 0.8045, 0.8232, 0.7896], ["N", 0.4129, 0.4226, 0.7299], ["N", 0.385, 0.8813, 0.5557], ["O", 0.098, 0.6484, 0.6705], ["Al", 0.8509, 0.6999, 0.7477], ["Al", 0.6053, 0.2963, 0.8289], ["O", 0.4341, 0.1698, 0.523], ["Al", 0.69, 0.5698, 0.8317], ["O", 0.1304, 0.6262, 0.9857], ["O", 0.7762, 0.8205, 0.627], ["O", 0.7275, 0.924, 0.8742], ["Al", 0.0268, 0.7354, 0.552], ["O", 0.7578, 0.3061, 0.811], ["O", 0.207, 0.0656, 0.8581], ["O", 0.5654, 0.3791, 0.5678], ["Ga", 0.646, 0.1765, 0.9209], ["Ga", 0.1842, 0.2352, 0.8513], ["Ga", 0.5638, 0.3805, 0.7057], ["O", 0.4514, 0.2735, 0.9579], ["O", 0.2179, 0.8707, 0.7149], ["O", 0.2515, 0.3515, 0.5561], ["O", 0.8911, 0.06, 0.8191], ["O", 0.3965, 0.5808, 0.5502], ["O", 0.1901, 0.8297, 0.9034], ["N", 0.1893, 0.6056, 0.7534], ["Ga", 0.2322, 0.5008, 0.8997], ["Ga", 0.8351, 0.6698, 0.604], ["O", 0.49, 0.0996, 0.606], ["O", 0.5072, 0.2126, 0.7915], ["O", 0.7189, 0.7796, 0.7174], ["Al", 0.4405, 0.3446, 0.9101], ["Al", 0.7339, 0.4259, 0.9129], ["Ga", 0.8685, 0.9045, 0.9187], ["Ga", 0.5791, 0.8583, 0.8573], ["Ga", 0.0859, 0.9611, 0.8781], ["Al", 0.8945, 0.2157, 0.8137], ["O", 0.4444, 0.9533, 0.4668], ["O", 0.627, 0.6297, 0.9861], ["O", 0.3178, 0.971, 0.9592], ["O", 0.5724, 0.6888, 0.5229], ["Al", 0.4269, 0.5491, 0.8234], ["O", 0.6091, 0.996, 0.7295], ["Ga", 0.2828, 0.2437, 0.5136], ["Ga", 0.6727, 0.8926, 0.6733], ["Ga", 0.8653, 0.9618, 0.6205], ["O", 0.7269, 0.3505, 0.7181]]}, "structure_after_r2scan": {"lattice_angstrom": [[10.88, 0.0, 0.0], [0.0, 10.88, 0.0], [0.0, 0.0, 31.626]], "sites_fractional": [["Si", 0.0148, 0.0461, 0.4407], ["Si", 0.2242, 0.2489, 0.4222], ["Si", 0.0166, 0.528, 0.4309], ["Si", 0.2381, 0.7192, 0.4376], ["Si", 0.5118, 0.0212, 0.4272], ["Si", 0.7221, 0.2201, 0.4307], ["Si", 0.5252, 0.5189, 0.4316], ["Si", 0.7285, 0.7358, 0.4229], ["Si", 0.114, 0.3876, 0.3839], ["Si", 0.3713, 0.1312, 0.386], ["Si", 0.1267, 0.8794, 0.3995], ["Si", 0.3738, 0.6211, 0.3899], ["Si", 0.6269, 0.3743, 0.3893], ["Si", 0.8718, 0.1225, 0.3899], ["Si", 0.6172, 0.8792, 0.3848], ["Si", 0.8774, 0.6292, 0.3856], ["Si", 0.9947, 0.2495, 0.3443], ["Si", 0.2463, 0.9966, 0.3468], ["Si", 0.0064, 0.759, 0.3468], ["Si", 0.2519, 0.502, 0.3434], ["Si", 0.5011, 0.2528, 0.3441], ["Si", 0.751, 0.9988, 0.3439], ["Si", 0.4945, 0.7474, 0.3441], ["Si", 0.7525, 0.4981, 0.3444], ["Si", 0.125, 0.125, 0.301], ["Si", 0.375, 0.375, 0.301], ["Si", 0.125, 0.625, 0.301], ["Si", 0.375, 0.875, 0.301], ["Si", 0.625, 0.125, 0.301], ["Si", 0.875, 0.375, 0.301], ["Si", 0.625, 0.625, 0.301], ["Si", 0.875, 0.875, 0.301], ["Si", 0.0, 0.0, 0.258], ["Si", 0.25, 0.25, 0.258], ["Si", 0.0, 0.5, 0.258], ["Si", 0.25, 0.75, 0.258], ["Si", 0.5, 0.0, 0.258], ["Si", 0.75, 0.25, 0.258], ["Si", 0.5, 0.5, 0.258], ["Si", 0.75, 0.75, 0.258], ["Si", 0.125, 0.375, 0.215], ["Si", 0.375, 0.125, 0.215], ["Si", 0.125, 0.875, 0.215], ["Si", 0.375, 0.625, 0.215], ["Si", 0.625, 0.375, 0.215], ["Si", 0.875, 0.125, 0.215], ["Si", 0.625, 0.875, 0.215], ["Si", 0.875, 0.625, 0.215], ["Si", 0.0, 0.25, 0.172], ["Si", 0.25, 0.0, 0.172], ["Si", 0.0, 0.75, 0.172], ["Si", 0.25, 0.5, 0.172], ["Si", 0.5, 0.25, 0.172], ["Si", 0.75, 0.0, 0.172], ["Si", 0.5, 0.75, 0.172], ["Si", 0.75, 0.5, 0.172], ["Si", 0.125, 0.125, 0.129], ["Si", 0.375, 0.375, 0.129], ["Si", 0.125, 0.625, 0.129], ["Si", 0.375, 0.875, 0.129], ["Si", 0.625, 0.125, 0.129], ["Si", 0.875, 0.375, 0.129], ["Si", 0.625, 0.625, 0.129], ["Si", 0.875, 0.875, 0.129], ["Si", 0.9996, 0.9983, 0.0842], ["Si", 0.252, 0.2516, 0.086], ["Si", 0.0011, 0.4974, 0.085], ["Si", 0.2517, 0.75, 0.0851], ["Si", 0.5005, 0.9954, 0.0869], ["Si", 0.7543, 0.2491, 0.0843], ["Si", 0.5005, 0.4969, 0.0852], ["Si", 0.7488, 0.7527, 0.0851], ["Si", 0.1303, 0.3746, 0.0409], ["Si", 0.3775, 0.1211, 0.0455], ["Si", 0.1273, 0.8732, 0.0406], ["Si", 0.3793, 0.6264, 0.0418], ["Si", 0.6248, 0.3712, 0.0412], ["Si", 0.879, 0.1246, 0.0388], ["Si", 0.6161, 0.8714, 0.0411], ["Si", 0.8761, 0.6269, 0.043], ["Si", 0.0384, 0.2247, 0.9975], ["Si", 0.2449, 0.0152, 0.0005], ["Si", 0.0231, 0.724, 0.999], ["Si", 0.2377, 0.5219, 0.9994], ["Si", 0.5183, 0.2174, 0.001], ["Si", 0.7263, 0.0118, 0.0008], ["Si", 0.5159, 0.7258, 0.9936], ["Si", 0.7314, 0.5231, 0.0019], ["O", 0.4484, 0.652, 0.7863], ["O", 0.3095, 0.7406, 0.4826], ["O", 0.1232, 0.624, 0.4481], ["O", 0.3461, 0.1908, 0.7267], ["Al", 0.3656, 0.288, 0.775], ["Ga", 0.9689, 0.4704, 0.8583], ["O", 0.9234, 0.1927, 0.6735], ["O", 0.5672, 0.225, 0.6772], ["O", 0.2998, 0.4811, 0.954], ["O", 0.5761, 0.9185, 0.8032], ["O", 0.973, 0.0434, 0.9112], ["N", 0.0829, 0.5579, 0.8878], ["Al", 0.5063, 0.6119, 0.9084], ["O", 0.1419, 0.1184, 0.9875], ["O", 0.7766, 0.926, 0.9629], ["O", 0.8941, 0.3002, 0.5479], ["O", 0.159, 0.0546, 0.5979], ["N", 0.1304, 0.3845, 0.7174], ["Ga", 0.8378, 0.4004, 0.5034], ["O", 0.6852, 0.1051, 0.5495], ["O", 0.0665, 0.261, 0.6181], ["Al", 0.8489, 0.9007, 0.8334], ["O", 0.1268, 0.6141, 0.5591], ["O", 0.1665, 0.8513, 0.8096], ["Al", 0.9338, 0.2022, 0.9102], ["O", 0.9985, 0.4571, 0.802], ["Al", 0.4137, 0.7313, 0.5241], ["O", 0.6302, 0.6283, 0.4391], ["N", 0.9596, 0.8277, 0.8703], ["O", 0.4118, 0.8907, 0.8687], ["Al", 0.0702, 0.0325, 0.5432], ["Ga", 0.1593, 0.4389, 0.7816], ["O", 0.8646, 0.7103, 0.5476], ["O", 0.2085, 0.2452, 0.7943], ["Ga", 0.5019, 0.9303, 0.5978], ["O", 0.9377, 0.5095, 0.6127], ["Ga", 0.7492, 0.2121, 0.6745], ["Ga", 0.3718, 0.01, 0.5138], ["N", 0.7755, 0.2539, 0.9038], ["O", 0.6804, 0.5979, 0.6111], ["N", 0.6216, 0.1135, 0.9781], ["O", 0.9998, 0.7371, 0.6111], ["Ga", 0.2306, 0.902, 0.5876], ["O", 0.9319, 0.2574, 0.7624], ["Al", 0.5479, 0.5144, 0.5286], ["O", 0.3216, 0.2623, 0.6449], ["Ga", 0.3649, 0.5899, 0.7406], ["Al", 0.0737, 0.5489, 0.7137], ["O", 0.6178, 0.1184, 0.4439], ["O", 0.354, 0.9992, 0.7725], ["Ga", 0.9177, 0.3424, 0.605], ["Al", 0.3429, 0.8507, 0.9219], ["Al", 0.0817, 0.5888, 0.6183], ["O", 0.1069, 0.8715, 0.5454], ["Al", 0.0576, 0.7182, 0.9023], ["O", 0.8007, 0.5006, 0.8692], ["N", 0.4612, 0.7426, 0.9421], ["Ga", 0.2872, 0.3366, 0.6982], ["O", 0.5511, 0.4828, 0.6588], ["O", 0.4119, 0.6872, 0.6935], ["Ga", 0.5588, 0.2045, 0.5615], ["Al", 0.2125, 0.3206, 0.609], ["O", 0.765, 0.5706, 0.7828], ["O", 0.2107, 0.482, 0.6168], ["O", 0.7813, 0.2548, 0.4784], ["Al", 0.0828, 0.81, 0.6735], ["Al", 0.065, 0.1032, 0.6452], ["O", 0.0048, 0.2785, 0.9512], ["Ga", 0.1434, 0.7696, 0.7609], ["Ga", 0.3001, 0.9379, 0.8251], ["O", 0.2756, 0.3216, 0.4637], ["O", 0.3736, 0.0049, 0.6783], ["O", 0.3759, 0.5669, 0.8765], ["Ga", 0.5459, 0.6548, 0.6539], ["Ga", 0.8348, 0.1415, 0.5278], ["O", 0.5665, 0.4567, 0.9137], ["O", 0.9928, 0.774, 0.7285], ["O", 0.5991, 0.6708, 0.8618], ["O", 0.7193, 0.5112, 0.5193], ["O", 0.7398, 0.0422, 0.655], ["Al", 0.3541, 0.8357, 0.6751], ["O", 0.4931, 0.4712, 0.4791], ["Ga", 0.7366, 0.6829, 0.5096], ["Ga", 0.031, 0.2408, 0.7171], ["O", 0.9689, 0.0557, 0.4942], ["O", 0.7954, 0.474, 0.9592], ["Ga", 0.8383, 0.416, 0.7612], ["Al", 0.6455, 0.4376, 0.6151], ["O", 0.5351, 0.231, 0.878], ["Al", 0.4366, 0.1461, 0.6582], ["Al", 0.2528, 0.5152, 0.562], ["Al", 0.669, 0.8578, 0.7614], ["O", 0.3213, 0.4286, 0.8064], ["O", 0.7851, 0.784, 0.468], ["O", 0.1376, 0.114, 0.6973], ["O", 0.914, 0.5441, 0.7252], ["Al", 0.2691, 0.04, 0.722], ["O", 0.9242, 0.0494, 0.5735], ["O", 0.2137, 0.0854, 0.5176], ["O", 0.2839, 0.3257, 0.8868], ["O", 0.757, 0.3238, 0.6263], ["O", 0.0044, 0.9492, 0.654], ["O", 0.9763, 0.7629, 0.9505], ["O", 0.2337, 0.8163, 0.6364], ["Al", 0.5117, 0.0432, 0.7714], ["O", 0.0051, 0.2612, 0.859], ["O", 0.5672, 0.4465, 0.8256], ["N", 0.5227, 0.8302, 0.645], ["O", 0.1211, 0.1512, 0.4403], ["O", 0.9567, 0.473, 0.474], ["O", 0.8029, 0.8112, 0.7884], ["N", 0.4117, 0.4171, 0.7309], ["N", 0.3861, 0.8828, 0.5563], ["O", 0.1044, 0.6416, 0.6705], ["Al", 0.849, 0.6901, 0.7465], ["Al", 0.6051, 0.2852, 0.8292], ["O", 0.4347, 0.1703, 0.5241], ["Al", 0.6901, 0.5573, 0.8319], ["O", 0.1313, 0.624, 0.9859], ["O", 0.7743, 0.8243, 0.6281], ["O", 0.7264, 0.9081, 0.8732], ["Al", 0.0236, 0.7378, 0.5545], ["O", 0.7576, 0.2945, 0.8116], ["O", 0.2062, 0.0563, 0.8578], ["O", 0.5632, 0.3813, 0.5694], ["Ga", 0.6442, 0.1686, 0.9232], ["Ga", 0.1842, 0.2261, 0.8514], ["Ga", 0.5625, 0.3765, 0.7066], ["O", 0.4532, 0.267, 0.9582], ["O", 0.2155, 0.8673, 0.7136], ["O", 0.2487, 0.3507, 0.5551], ["O", 0.89, 0.0481, 0.8189], ["O", 0.3925, 0.5817, 0.5502], ["O", 0.1899, 0.8193, 0.903], ["N", 0.19, 0.6026, 0.7538], ["Ga", 0.2315, 0.4911, 0.9011], ["Ga", 0.8326, 0.6734, 0.606], ["O", 0.4915, 0.0989, 0.6067], ["O", 0.507, 0.2014, 0.7917], ["O", 0.713, 0.7646, 0.7164], ["Al", 0.4409, 0.3345, 0.91], ["Al", 0.734, 0.4162, 0.9138], ["Ga", 0.8701, 0.8951, 0.9189], ["Ga", 0.5765, 0.8458, 0.8579], ["Ga", 0.0855, 0.95, 0.8776], ["Al", 0.8933, 0.2039, 0.8139], ["O", 0.4493, 0.954, 0.468], ["O", 0.6269, 0.6236, 0.9855], ["O", 0.315, 0.9645, 0.959], ["O", 0.5723, 0.6903, 0.526], ["Al", 0.4274, 0.5391, 0.8241], ["O", 0.6081, 0.9801, 0.7296], ["Ga", 0.2844, 0.2438, 0.5124], ["Ga", 0.6685, 0.8938, 0.6748], ["Ga", 0.8621, 0.9663, 0.6209], ["O", 0.7265, 0.3462, 0.719]]}, "definitions": "The barrier for holes is the channel's valence edge less the insulator's, and that for electrons is the insulator's conduction edge less the channel's. By our own rule, the glass's valence edge passes over one filled level for every 20 anions, which in oxides usually puts it 0.2 to 0.7 eV under the highest, and with nitrogen can put it further. Its conduction edge passes over up to as many empty levels that are spread over fewer than ten atoms.", "notes_on_the_results": {"why_null": "Most of this design's stacks have no gap, so charge can cross their interfaces and pin the line-up. The mean barriers are left null, as are those of each stack with no gap."}, "run_times": ["r²SCAN and HSE06 on the channel's crystal in our DFT code (8 atoms): 26 s on 16 vCPUs (Intel Xeon).", "melt, quench and vibrations of the glass with PET-MAD, 6 runs (126 atoms): 3,796 to 3,954 s each on 4 vCPUs (AMD EPYC).", "r²SCAN relaxation of the glass in our DFT code, 6 runs (126 atoms): 141 to 302 s each on 16 vCPUs (AMD EPYC).", "levels of the glass in our DFT code, once with HSE06 and twice with dielectric-dependent PBE0, 6 runs (126 atoms): 407 to 602 s each on 16 vCPUs (AMD EPYC).", "melt and quench of the insulator on the channel with PET-MAD, 10 runs (244 atoms): 1,131 to 1,887 s each on 16 vCPUs (AMD EPYC, Intel Xeon).", "r²SCAN relaxation of the stack in our DFT code, 10 runs (244 atoms): 132 to 351 s each on 16 vCPUs (AMD EPYC, Intel Xeon)."]}